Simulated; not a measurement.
{"formula": "BaAl2Te4", "space_group": "P4/nbm", "property": "Seebeck coefficient against doping and temperature", "of": {"carriers": "holes"}, "method": {"name": "Boltzmann equation at a constant relaxation time, on r²SCAN's bands with spin–orbit coupling and without rVV10", "program": "The DFT code and BoltzTraP2 26.3.1", "known_error": "In our only tests with gaps over 1 eV in r²SCAN, on three oxides and TiCoSb, whose gaps reach 2.2 eV, it fell short of all 14 measured coefficients, typically by a third. Our checks add no k-points between the lines that a note describes, so a value can occasionally be off by several times what they show, above all where many bands cross near an edge, as in a supercell."}, "notes": ["Each mass is that of one parabolic band with as many holes and the same conductivity or Seebeck coefficient.", "The values without an axis are for grains of all orientations side by side.", "While one sign of carrier conducts, the coefficient depends on how the relaxation time changes with energy, and not on its length. The second set of values has scattering in proportion to the density of states, which in doped crystals missed measurements by more, nearly always falling short, and sometimes had the wrong sign.", "The highest power factor is sought among the dopings of 10¹⁷ to 10²¹ per cm³ that give the coefficient the carriers' own sign, and leave the Fermi level within 0.5 eV of the gap.", "Doping only moves the Fermi level in the static crystal's bands, which is crude at 10²¹ per cm³. Phonon drag and polarons are left out, and whether the crystal can be so doped or so heated isn't calculated.", "The remaining notes are on the crystal's structure and ground state.", "The gap in r²SCAN+rVV10 is typically 20 to 30% too narrow, by our tests.", "With spin–orbit coupling a gap in r²SCAN+rVV10 is usually too narrow, so it needn't be nearer the real one than the gap without."], "structure": {"origin_choice": 2, "cell": {"a": 8.551, "c": 6.709}, "sites": [["Ba", "2a", 0.25, 0.25, 0], ["Al", "2c", 0.75, 0.25, 0], ["Al", "2d", 0.75, 0.25, 0.5], ["Te", "8m", 0.0821, 0.9179, 0.2513]], "relaxed_in": "r²SCAN+rVV10", "starting_structure": "a measured one from the Crystallography Open Database"}, "values": {"net_doping_per_cm3": [1e+18, 1e+19, 1e+20, 1e+21], "seebeck_coefficient_microvolt_per_K": {"300 K": [525, 332, 163, 47], "600 K": [635, 438, 247, 82], "900 K": [685, 487, 291, 108]}, "seebeck_coefficient_with_scattering_by_density_of_states_microvolt_per_K": {"300 K": [425, 236, 101, 23], "600 K": [554, 358, 179, 45], "900 K": [618, 421, 230, 65]}, "seebeck_coefficient_by_axis_microvolt_per_K": {"a": {"300 K": [544, 349, 170, 45], "600 K": [640, 442, 248, 77], "900 K": [684, 486, 290, 103]}, "c": {"300 K": [504, 312, 155, 51], "600 K": [629, 432, 244, 89], "900 K": [686, 488, 293, 114]}}, "conductivity_over_relaxation_time_1e18_per_ohm_m_s": {"300 K": [0.031, 0.31, 2.9, 25], "600 K": [0.027, 0.27, 2.7, 22], "900 K": [0.024, 0.24, 2.4, 20]}, "conductivity_over_relaxation_time_by_axis_1e18_per_ohm_m_s": {"a": {"300 K": [0.024, 0.24, 2.5, 22], "600 K": [0.024, 0.23, 2.3, 19], "900 K": [0.021, 0.21, 2.1, 17]}, "c": {"300 K": [0.045, 0.43, 3.7, 30], "600 K": [0.035, 0.35, 3.4, 29], "900 K": [0.031, 0.31, 3.0, 26]}}, "undoped_seebeck_coefficient_microvolt_per_K": {"900 K": -515}, "undoped_seebeck_coefficient_with_scattering_by_density_of_states_microvolt_per_K": {"900 K": -941}, "undoped_seebeck_coefficient_by_axis_microvolt_per_K": {"a": {"900 K": -549}, "c": {"900 K": -460}}, "undoped_conductivity_over_relaxation_time_1e18_per_ohm_m_s": {"900 K": 0.00011}, "undoped_conductivity_over_relaxation_time_by_axis_1e18_per_ohm_m_s": {"a": {"900 K": 0.00011}, "c": {"900 K": 0.00013}}, "undoped_carriers_of_each_sign_per_cm3": {"900 K": 1200000000000000.0}, "fermi_level_below_the_valence_band_top_eV": {"300 K": [-0.08, -0.02, 0.06, 0.23], "600 K": [-0.24, -0.12, 0.01, 0.21], "900 K": [-0.42, -0.24, -0.05, 0.19]}, "conductivity_mass_in_electron_masses": {"300 K": [0.9, 0.92, 0.98, 1.1], "600 K": [1.0, 1.0, 1.1, 1.3], "900 K": [1.2, 1.2, 1.2, 1.4]}, "seebeck_mass_in_electron_masses": {"300 K": [1.3, 1.3, 1.5, 1.6], "600 K": [1.5, 1.5, 1.5, 1.4], "900 K": [1.5, 1.5, 1.5, 1.3]}, "highest_power_factor_over_relaxation_time_1e10_W_per_m_K2_s": {"300 K": 8.3, "600 K": 21, "900 K": 29}, "doping_at_that_power_factor_per_cm3": {"300 K": 2e+20, "600 K": 4e+20, "900 K": 4e+20}, "seebeck_coefficient_at_that_power_factor_microvolt_per_K": {"300 K": 117, "600 K": 152, "900 K": 173}, "gap_of_these_bands_eV": 1.73}, "ground_state": {"method": "r²SCAN+rVV10", "program": "dft", "energy_above_hull_meV_per_atom": 0, "magnetic_order": "none"}, "notes_on_the_results": {"notes": ["The bands have a gap of 1.73 eV, against a gap of 1.97 eV without spin–orbit coupling.", "Within 0.3 eV of their top, the valence bands have maxima at Γ (one valley), at Γ (one valley, 0.04 eV lower) and at M (one valley, 0.23 eV lower). Valleys with a barrier of under 15 meV between them count as one. Where two bands cross, the interpolation can make the crossing look like a valley.", "The sums count the calculated bands' states within 1.2 eV of the band edges, with BoltzTraP2's limit on the Fermi function's argument (fd._FD_XMAX) set to 60. For the second set, our script finds the mean squared velocity at each energy in bins of 0.005 meV, on up to eight randomly shifted k-meshes.", "BoltzTraP2 interpolated the bands from 225 k-points that symmetry leaves distinct, and misses further points near the edges by about 1 meV. The crystal's lattice planes lie up to 8.6 Å apart, so each k-point near a band edge was put on a line of 12 across the zone, at right angles to those planes. As a check, the sums were repeated with lines of half as many, with other random shifts. That changes the given tables of Seebeck coefficients and conductivities by 2% or less, with a coefficient's size taken as at least 86 μV/K and at most 500.", "The undoped values hang on the gap, and the coefficient above all on the assumption that electrons and holes have the same relaxation time. At 900 K they hold only for a perfect crystal, since a real one's defects can outnumber so few carriers. At 300 and 600 K so few carriers cross the gap that they aren't given."]}, "run_times": {"this_property": ["r²SCAN single point, 2 runs (14 atoms): 11 s (24 k-points) and 13 s (72 k-points) on 4 vCPUs (AMD EPYC).", "r²SCAN single point with band energies (14 atoms, 24 k-points, bands at 34 k-points): 9 s on 16 vCPUs (AMD EPYC).", "r²SCAN single point with band energies (14 atoms, 24 k-points, bands at 11 k-points): 12 s on 4 vCPUs (AMD EPYC).", "r²SCAN+SOC single point with band energies, 4 runs (14 atoms, 24 k-points): from 32 s (bands at 32 k-points) to 8.0 min (bands at 158 k-points) on 16 vCPUs, summing to 11 min.", "BoltzTraP2, band interpolation and Boltzmann transport, 2 runs (14 atoms, 11 bands): 7 s (225 irreducible k-points) and 9 s (156 irreducible k-points) on 4 vCPUs (AMD EPYC).", "BoltzTraP2, band interpolation and search for valleys (14 atoms, 11 bands, 73 irreducible k-points): 2 s on 4 vCPUs (AMD EPYC).", "Together these used 3.0 vCPU-hours."]}}